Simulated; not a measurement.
{"material": "amorphous SiO₂/largely crystalline HfO₂ with an oxide layer of 75% Ti and 25% Mg", "family": "dipole layers between amorphous silica and largely crystalline hafnia", "design": {"dopant": "Mg", "codopant": "Ti", "share": 75}, "added_cations_1e14_per_cm2": {"Mg": 1.81, "Ti": 5.44}, "method": "Learned potentials made this structure. NEP89 quenched the two films, and PET-MAD relaxed them, and then, with every mass set to 25 u, melted the middle of the stack at 5000 K, held it at 3200 K for 4.5 ps, cooled it to 1400 K in 9 ps and then to 100 K, and relaxed it. r²SCAN at 500 eV (PAW, Γ point, dipole correction) then relaxed it for up to 12 steps, towards 0.12 eV/Å. Atoms tagged 0 stayed where the potentials put them, and those tagged 2 moved as one body. The undoped stacks' and crystalline oxides' values were calculated beforehand in the DFT code, with the same PAW files. A threshold shift is the vacuum step of a blank, which is the same stack with a layer of HfO₂, less this stack's.", "check_against_measurements": "This method missed its check: for six elements, differences between mean shifts were 0.32 V off, where 0.25 was allowed and predicting no change gives 0.44. That supports a large change's direction, and not its size. The other quantities are unchecked. Measured with Ti alone, in other stacks: about +0.25 V for 1 nm of its oxide (Maeng et al., Applied Physics Letters 96, 082905, 2010).", "limits": "There is no silicon channel, gate metal or fixed charge, and the layer was put at the interface by hand. The potentials have no explicit long-range electrostatics. PET-MAD's energies favour large dipoles more than r²SCAN's do, so it probably exaggerates differences between layers. The slab's free faces can set its gap. The melt's height is fixed by an assumed volume for each oxide, which the added thickness mostly repeats.", "note": "This is one small glass. Its step scatters from glass to glass by 0.6 to 1.2 V, depending on the layer, so only the mean of many is a prediction. A state's shares are as the DFT code divides it among the atoms, and another division would give other shares.", "zero_of_the_shifts": "The blank only adds HfO₂ to HfO₂, which should shift nothing, yet its vacuum step lies 0.26 ± 0.05 V from that of the stack with no layer, for an unknown cause. So the zero of these shifts is unsure by about that much, and those from the blank were mostly more negative than the measured ones. This layer's mean shift is negative from the blank and positive from the stack with no layer, so the calculation doesn't show which way it moves a threshold.", "threshold_shift_of_all_cells_V": {"mean": -0.209, "standard_error": 0.064, "cells": 125, "mean_from_the_stack_with_no_layer": 0.057}, "r2SCAN": {"vacuum_step_hafnia_less_silica_eV": -0.479, "slab_gap_eV": 3.392, "highest_filled_state_shares": {"O": 0.96, "Si": 0.0, "Hf": 0.04, "Ti": 0.0, "Mg": 0.0}, "lowest_empty_state_shares": {"O": 0.18, "Si": 0.0, "Hf": 0.03, "Ti": 0.78, "Mg": 0.0}, "threshold_shift_V": -0.405, "largest_force_left_eV_per_angstrom": 0.064, "dopants": {"Mg": {"effective_coordination_number": 4.16, "oxygen_bond_angstrom": 1.989, "share_of_its_oxygens_on_Si": 0.12, "share_of_its_oxygens_on_Hf": 0.88}, "Ti": {"effective_coordination_number": 4.37, "oxygen_bond_angstrom": 1.882, "share_of_its_oxygens_on_Si": 0.08, "share_of_its_oxygens_on_Hf": 0.84}}, "Si_O_Si_bridges": 47, "oxygens_on_one_Si": 2, "O_O_bonds": 0}, "structure_from_the_learned_potentials": {"cell_angstrom": [10.5, 10.5, 29.0], "elements": "O Si O O O O Si O O O Si O O Si O O Si Si Si O O Si O O O Si Si O Si O O O Si O O Si Si O O Si O Si O Si O O O O Si Si O O Si O O Si O O Si O O O O O O O Si O O O Si O O O Hf O O O O O Hf O O Hf O O Hf O O O Hf O O O Hf O O O Hf O Hf O O O O O O O O O O O Hf O O Hf Hf Hf O O Hf O O Hf Hf Hf Hf Hf Hf Hf O O O Hf Hf Hf O O O O O O Hf O Ti O O Mg O O O Ti O Ti O Ti O O O O O O Mg O Ti Ti", "tags": "0100100010110011011101001011001101001001100010000001001000010111011011111122122211121122122121122121112221121222221121222221212221111111211112121111111111111111111111", "positions_angstrom": [[7.891, 5.193, 6.533], [9.323, 1.797, 10.586], [6.822, 0.282, 8.263], [1.609, 0.13, 8.213], [1.884, 1.61, 10.492], [0.536, 1.276, 6.092], [8.693, 3.921, 7.197], [8.406, 7.182, 8.234], [3.458, 9.15, 12.179], [0.491, 7.145, 8.127], [8.827, 4.7, 10.292], [7.797, 1.69, 10.083], [2.058, 3.404, 5.583], [9.74, 7.282, 9.173], [9.7, 6.096, 10.304], [7.077, 8.982, 10.139], [4.563, 2.6, 8.472], [2.355, 8.094, 11.612], [1.955, 5.146, 11.75], [7.322, 5.083, 10.724], [5.439, 8.671, 7.966], [9.933, 9.379, 11.401], [3.94, 5.146, 5.444], [1.858, 6.798, 5.854], [2.276, 5.327, 10.118], [4.308, 0.776, 6.143], [6.006, 5.833, 11.327], [0.886, 8.8, 11.886], [6.03, 9.64, 9.117], [7.02, 7.79, 6.06], [5.976, 9.804, 12.475], [3.976, 1.241, 12.075], [7.302, 1.797, 8.529], [9.805, 8.733, 9.908], [4.41, 7.724, 5.698], [0.564, 7.515, 6.53], [7.077, 8.724, 11.727], [9.622, 7.086, 5.902], [4.414, 2.258, 5.394], [3.145, 2.374, 11.212], [9.787, 2.614, 16.003], [1.221, 1.483, 9.016], [6.127, 2.892, 8.569], [3.434, 6.524, 6.18], [0.511, 5.034, 12.492], [3.928, 3.719, 7.517], [5.436, 10.142, 5.786], [4.317, 1.161, 7.735], [8.194, 6.815, 6.654], [3.628, 3.622, 5.928], [8.135, 2.38, 7.245], [0.419, 5.08, 15.418], [0.884, 2.815, 6.512], [3.536, 6.479, 7.79], [10.133, 1.527, 9.221], [1.424, 10.497, 6.591], [8.848, 4.271, 8.758], [2.868, 0.084, 5.855], [5.616, 8.594, 6.349], [9.446, 3.368, 11.079], [0.703, 9.109, 6.273], [6.457, 7.278, 11.951], [2.7, 3.688, 12.058], [4.857, 10.207, 10.108], [10.112, 3.799, 6.424], [4.059, 2.8, 9.97], [3.373, 6.391, 9.448], [1.507, 2.741, 8.028], [4.835, 6.061, 10.185], [8.597, 8.896, 12.254], [4.521, 10.257, 11.692], [2.788, 7.82, 10.048], [1.516, 8.934, 15.51], [8.122, 0.812, 17.911], [10.11, 0.604, 22.076], [8.362, 9.988, 21.79], [10.199, 0.788, 19.944], [6.61, 9.666, 23.601], [8.361, 7.264, 21.597], [8.357, 2.015, 21.59], [0.264, 3.909, 17.23], [5.262, 0.946, 17.833], [8.963, 6.548, 14.26], [4.859, 8.518, 23.178], [10.015, 6.369, 19.938], [8.119, 5.885, 17.697], [1.358, 8.52, 23.182], [1.358, 4.742, 21.792], [0.266, 8.864, 18.807], [4.859, 9.989, 21.787], [8.358, 3.266, 23.176], [9.547, 3.438, 18.711], [8.36, 4.739, 21.79], [6.96, 3.033, 16.748], [8.151, 7.153, 16.064], [3.11, 1.973, 23.546], [3.114, 7.224, 23.554], [5.202, 3.199, 14.59], [6.609, 5.853, 22.081], [3.224, 0.959, 19.927], [1.317, 7.187, 19.371], [3.234, 5.395, 16.212], [4.857, 4.741, 21.791], [6.606, 7.225, 23.549], [6.608, 1.974, 23.544], [3.082, 6.0, 19.786], [2.459, 7.72, 17.622], [4.855, 7.266, 21.594], [9.568, 10.375, 15.948], [4.857, 2.015, 21.59], [10.105, 1.972, 23.549], [1.358, 9.99, 21.789], [3.108, 0.604, 22.075], [1.356, 7.268, 21.6], [4.58, 3.594, 18.224], [8.181, 7.139, 19.413], [8.36, 8.518, 23.18], [5.456, 1.872, 16.015], [3.108, 9.666, 23.602], [1.355, 2.017, 21.592], [4.858, 3.266, 23.176], [10.111, 9.664, 23.605], [10.106, 7.222, 23.558], [1.718, 6.823, 15.995], [10.108, 5.856, 22.084], [1.547, 10.406, 19.415], [1.357, 3.268, 23.178], [6.611, 0.602, 22.074], [3.108, 5.856, 22.083], [8.521, 2.006, 19.51], [1.203, 5.68, 17.868], [9.79, 0.526, 11.518], [4.78, 8.906, 17.742], [6.509, 4.623, 18.106], [4.481, 7.617, 19.385], [4.972, 2.012, 19.481], [6.608, 4.414, 23.604], [6.771, 5.817, 19.912], [6.591, 8.225, 15.531], [1.849, 10.434, 17.453], [5.013, 6.137, 17.982], [10.108, 4.413, 23.606], [6.57, 9.823, 18.329], [3.107, 4.414, 23.606], [9.786, 5.029, 13.933], [6.768, 3.164, 19.502], [8.049, 8.479, 17.813], [5.055, 6.853, 16.101], [2.063, 3.319, 17.694], [6.593, 0.655, 19.969], [10.215, 7.564, 16.451], [0.258, 9.328, 16.806], [6.386, 8.421, 19.737], [8.53, 1.37, 16.188], [6.522, 5.603, 15.61], [3.122, 4.847, 17.91], [5.605, 5.027, 12.658], [2.48, 6.623, 12.347], [8.226, 3.999, 13.848], [6.956, 0.815, 15.226], [3.617, 7.875, 15.339], [2.782, 8.732, 19.872], [5.912, 9.718, 14.582], [4.329, 0.094, 15.454], [3.291, 9.342, 16.387], [6.454, 4.421, 14.199]]}, "structure_after_r2SCAN": {"cell_angstrom": [10.5, 10.5, 29.0], "elements": "O Si O O O O Si O O O Si O O Si O O Si Si Si O O Si O O O Si Si O Si O O O Si O O Si Si O O Si O Si O Si O O O O Si Si O O Si O O Si O O Si O O O O O O O Si O O O Si O O O Hf O O O O O Hf O O Hf O O Hf O O O Hf O O O Hf O O O Hf O Hf O O O O O O O O O O O Hf O O Hf Hf Hf O O Hf O O Hf Hf Hf Hf Hf Hf Hf O O O Hf Hf Hf O O O O O O Hf O Ti O O Mg O O O Ti O Ti O Ti O O O O O O Mg O Ti Ti", "tags": "0100100010110011011101001011001101001001100010000001001000010111011011111122122211121122122121122121112221121222221121222221212221111111211112121111111111111111111111", "positions_angstrom": [[7.891, 5.193, 6.533], [9.322, 1.774, 10.584], [6.822, 0.282, 8.263], [1.609, 0.13, 8.213], [1.885, 1.612, 10.49], [0.536, 1.276, 6.092], [8.693, 3.921, 7.197], [8.406, 7.182, 8.234], [3.487, 9.083, 12.164], [0.491, 7.145, 8.127], [8.853, 4.698, 10.286], [7.797, 1.678, 10.078], [2.058, 3.404, 5.583], [9.74, 7.282, 9.173], [9.717, 6.099, 10.294], [7.098, 8.948, 10.089], [4.563, 2.6, 8.472], [2.368, 8.044, 11.611], [2.031, 5.08, 11.687], [7.346, 5.076, 10.681], [5.439, 8.671, 7.966], [9.955, 9.355, 11.393], [3.94, 5.146, 5.444], [1.858, 6.798, 5.854], [2.349, 5.271, 10.07], [4.308, 0.776, 6.143], [6.032, 5.798, 11.304], [0.905, 8.762, 11.868], [6.03, 9.64, 9.117], [7.02, 7.79, 6.06], [6.007, 9.75, 12.393], [3.978, 1.176, 12.063], [7.302, 1.797, 8.529], [9.82, 8.738, 9.89], [4.41, 7.724, 5.698], [0.564, 7.515, 6.53], [7.105, 8.676, 11.668], [9.622, 7.086, 5.902], [4.414, 2.258, 5.394], [3.173, 2.325, 11.217], [9.975, 2.37, 15.684], [1.221, 1.483, 9.016], [6.127, 2.892, 8.569], [3.434, 6.524, 6.18], [0.561, 4.899, 12.301], [3.928, 3.719, 7.517], [5.436, 10.142, 5.786], [4.317, 1.161, 7.735], [8.194, 6.815, 6.654], [3.628, 3.622, 5.928], [8.135, 2.38, 7.245], [0.535, 4.836, 15.142], [0.884, 2.815, 6.512], [3.536, 6.479, 7.79], [10.132, 1.517, 9.214], [1.424, 10.497, 6.591], [8.848, 4.271, 8.758], [2.868, 0.084, 5.855], [5.616, 8.594, 6.349], [9.447, 3.347, 11.054], [0.703, 9.109, 6.273], [6.479, 7.242, 11.925], [2.795, 3.657, 12.054], [4.847, 10.178, 10.093], [10.112, 3.799, 6.424], [4.076, 2.753, 9.97], [3.412, 6.372, 9.436], [1.507, 2.741, 8.028], [4.876, 6.052, 10.153], [8.615, 8.849, 12.22], [4.533, 10.202, 11.683], [2.796, 7.778, 10.046], [1.689, 8.669, 15.164], [8.325, 0.541, 17.553], [10.312, 0.307, 21.73], [8.564, 9.691, 21.443], [10.388, 0.491, 19.596], [6.812, 9.369, 23.255], [8.563, 6.967, 21.251], [8.56, 1.718, 21.244], [0.424, 3.66, 16.941], [5.493, 0.681, 17.513], [9.027, 6.246, 13.969], [5.061, 8.222, 22.832], [10.223, 6.081, 19.602], [8.369, 5.596, 17.391], [1.56, 8.223, 22.836], [1.56, 4.445, 21.446], [0.462, 8.581, 18.452], [5.061, 9.692, 21.44], [8.561, 2.968, 22.83], [9.755, 3.162, 18.433], [8.562, 4.442, 21.443], [7.152, 2.792, 16.362], [8.335, 6.894, 15.799], [3.312, 1.676, 23.199], [3.316, 6.927, 23.208], [5.285, 2.945, 14.305], [6.811, 5.556, 21.734], [3.426, 0.669, 19.569], [1.511, 6.914, 19.033], [3.418, 5.164, 15.879], [5.059, 4.444, 21.444], [6.808, 6.928, 23.203], [6.81, 1.676, 23.197], [3.271, 5.718, 19.437], [2.63, 7.469, 17.257], [5.057, 6.969, 21.248], [9.744, 10.115, 15.566], [5.059, 1.718, 21.243], [10.308, 1.675, 23.202], [1.561, 9.693, 21.443], [3.311, 0.307, 21.728], [1.558, 6.971, 21.253], [4.767, 3.318, 17.857], [8.395, 6.852, 19.1], [8.563, 8.221, 22.834], [5.618, 1.633, 15.725], [3.31, 9.369, 23.256], [1.558, 1.72, 21.246], [5.06, 2.968, 22.829], [10.313, 9.368, 23.259], [10.308, 6.926, 23.212], [1.893, 6.576, 15.643], [10.311, 5.558, 21.737], [1.741, 10.132, 19.082], [1.559, 2.971, 22.832], [6.813, 0.305, 21.728], [3.31, 5.559, 21.736], [8.715, 1.712, 19.172], [1.389, 5.427, 17.524], [9.794, 0.5, 11.508], [4.959, 8.653, 17.432], [6.692, 4.381, 17.758], [4.687, 7.352, 19.075], [5.173, 1.742, 19.143], [6.81, 4.117, 23.257], [6.973, 5.533, 19.571], [6.762, 7.964, 15.3], [1.997, 10.175, 17.107], [5.197, 5.892, 17.682], [10.31, 4.116, 23.259], [6.77, 9.539, 17.991], [3.309, 4.117, 23.259], [9.851, 4.724, 13.721], [6.968, 2.877, 19.103], [8.287, 8.212, 17.514], [5.204, 6.616, 15.818], [2.229, 3.063, 17.363], [6.8, 0.371, 19.625], [10.386, 7.308, 16.081], [0.417, 9.074, 16.457], [6.594, 8.145, 19.398], [8.708, 1.12, 15.842], [6.669, 5.327, 15.46], [3.297, 4.581, 17.572], [5.644, 4.952, 12.601], [2.481, 6.563, 12.335], [8.293, 3.674, 13.641], [7.101, 0.548, 14.942], [3.814, 7.66, 14.999], [2.97, 8.448, 19.527], [6.024, 9.456, 14.424], [4.458, -0.122, 15.186], [3.435, 9.087, 16.083], [6.563, 4.167, 14.037]]}, "run_times": ["melt and quench of 2 cells with the learned potential PET-MAD, 64 runs (166 atoms): 2,293 to 5,733 s each on 4 vCPUs (AMD EPYC, Intel Xeon).", "r²SCAN relaxation, 127 runs (166 atoms): 90 to 1,188 s each on 16 vCPUs (AMD EPYC, Intel Xeon).", "HSE06 single point, 4 runs (166 atoms): 429 to 590 s each on 16 vCPUs (AMD EPYC)."]}